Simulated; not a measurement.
{"series": "Responses to fields and strains: Al0.67Sc0.33N with n B on cation sites, in a cell of 48 formula units, as a film at -1% strain", "what_changes": "the number n", "about": "These values are gathered from the members' own records, and the series may have further members that aren't given here. A pair of members is compared in the methods that have both. The methods disagree on it if two put it in opposite orders, each by more than any stated margin, and it's otherwise too close to tell if one is within that margin. Signs are counted likewise. A percentage is null where the mean size is within the margin. Agreement between methods doesn't show that they're right.", "quantities": [{"quantity": "the wurtzite phase's static permittivity along c", "methods_and_checks": ["DFT, for one domain at 0 K, from structures that the learned potential PET-MAD proposed. Each functional has its own relaxations. Against measurements, the static permittivity of stress-free cells in r²SCAN+rVV10 had errors of −35 to +15% (9 values) in AlN and its alloys."], "members": [{"member": "n = 0 (Al32Sc16N48)", "r²SCAN+rVV10": 12.2, "r²SCAN": 12.2, "PBEsol": 13.06, "LDA": 12.89}, {"member": "n = 4 (Al28Sc16B4N48)", "r²SCAN+rVV10": 15.9, "r²SCAN": 15.35, "PBEsol": 17.19, "LDA": 18.33}, {"member": "n = 8 (Al24Sc16B8N48)", "r²SCAN+rVV10": 15.86, "r²SCAN": 15.96, "PBEsol": 17.2, "LDA": 16.8}], "agreement": {"margin": 0.05, "all methods": {"on_each_member's_sign": {"agree": 3, "disagree": 0}, "on_each_pair's_order": {"agree": 2, "disagree": 1}}, "r²SCAN against r²SCAN+rVV10": {"on_each_member's_sign": {"agree": 3, "disagree": 0}, "on_each_pair's_order": {"agree": 2, "disagree": 0, "too_close_to_tell": 1}, "mean_difference": -0.15, "mean_absolute_difference_as_percent_of_the_mean_size": 1.5, "mean_absolute_difference_in_changes_between_members_as_percent_of_their_mean_size": 17.6}, "PBEsol against r²SCAN+rVV10": {"on_each_member's_sign": {"agree": 3, "disagree": 0}, "on_each_pair's_order": {"agree": 2, "disagree": 0, "too_close_to_tell": 1}, "mean_difference": 1.16, "mean_absolute_difference_as_percent_of_the_mean_size": 7.9, "mean_absolute_difference_in_changes_between_members_as_percent_of_their_mean_size": 13.0}, "LDA against r²SCAN+rVV10": {"on_each_member's_sign": {"agree": 3, "disagree": 0}, "on_each_pair's_order": {"agree": 2, "disagree": 0, "too_close_to_tell": 1}, "mean_difference": 1.35, "mean_absolute_difference_as_percent_of_the_mean_size": 9.2, "mean_absolute_difference_in_changes_between_members_as_percent_of_their_mean_size": 47.0}}}, {"quantity": "the wurtzite phase's e33, in C/m²", "methods_and_checks": ["DFT, for one domain at 0 K, from structures that the learned potential PET-MAD proposed. Each functional has its own relaxations. Against measurements, the constants e of stress-free cells in r²SCAN+rVV10 had errors of −13 to +24% (14 values) in AlN and its alloys."], "members": [{"member": "n = 0 (Al32Sc16N48)", "r²SCAN+rVV10": 2.16, "r²SCAN": 2.06, "PBEsol": 2.28, "LDA": 2.43}, {"member": "n = 4 (Al28Sc16B4N48)", "r²SCAN+rVV10": 1.77, "r²SCAN": 1.78, "PBEsol": 1.93, "LDA": 1.91}, {"member": "n = 8 (Al24Sc16B8N48)", "r²SCAN+rVV10": 2.13, "r²SCAN": 2.0, "PBEsol": 2.31, "LDA": 2.51}], "agreement": {"margin": 0.015, "all methods": {"on_each_member's_sign": {"agree": 3, "disagree": 0}, "on_each_pair's_order": {"agree": 2, "disagree": 1}}, "r²SCAN against r²SCAN+rVV10": {"on_each_member's_sign": {"agree": 3, "disagree": 0}, "on_each_pair's_order": {"agree": 3, "disagree": 0}, "mean_difference": -0.0733, "mean_absolute_difference_as_percent_of_the_mean_size": 4.0, "mean_absolute_difference_in_changes_between_members_as_percent_of_their_mean_size": 35.9}, "PBEsol against r²SCAN+rVV10": {"on_each_member's_sign": {"agree": 3, "disagree": 0}, "on_each_pair's_order": {"agree": 2, "disagree": 1}, "mean_difference": 0.153, "mean_absolute_difference_as_percent_of_the_mean_size": 7.6, "mean_absolute_difference_in_changes_between_members_as_percent_of_their_mean_size": 15.4}, "LDA against r²SCAN+rVV10": {"on_each_member's_sign": {"agree": 3, "disagree": 0}, "on_each_pair's_order": {"agree": 2, "disagree": 1}, "mean_difference": 0.263, "mean_absolute_difference_as_percent_of_the_mean_size": 13.0, "mean_absolute_difference_in_changes_between_members_as_percent_of_their_mean_size": 61.5}}}, {"quantity": "the wurtzite phase's d33 with its plane clamped, in pm/V", "methods_and_checks": ["DFT, for one domain at 0 K, from structures that the learned potential PET-MAD proposed. Each functional has its own relaxations. Against measurements, the constants d of stress-free cells in r²SCAN+rVV10 had errors of −22 to +28% (9 values) in AlN and its alloys."], "members": [{"member": "n = 0 (Al32Sc16N48)", "r²SCAN+rVV10": 9.13, "r²SCAN": 8.6, "PBEsol": 10.71, "LDA": 11.32}, {"member": "n = 4 (Al28Sc16B4N48)", "r²SCAN+rVV10": 8.4, "r²SCAN": 8.32, "PBEsol": 10.29, "LDA": 10.04}, {"member": "n = 8 (Al24Sc16B8N48)", "r²SCAN+rVV10": 9.41, "r²SCAN": 8.79, "PBEsol": 11.26, "LDA": 11.91}], "agreement": {"margin": 0.05, "all methods": {"on_each_member's_sign": {"agree": 3, "disagree": 0}, "on_each_pair's_order": {"agree": 3, "disagree": 0}}, "r²SCAN against r²SCAN+rVV10": {"on_each_member's_sign": {"agree": 3, "disagree": 0}, "on_each_pair's_order": {"agree": 3, "disagree": 0}, "mean_difference": -0.41, "mean_absolute_difference_as_percent_of_the_mean_size": 4.6, "mean_absolute_difference_in_changes_between_members_as_percent_of_their_mean_size": 53.5}, "PBEsol against r²SCAN+rVV10": {"on_each_member's_sign": {"agree": 3, "disagree": 0}, "on_each_pair's_order": {"agree": 3, "disagree": 0}, "mean_difference": 1.77, "mean_absolute_difference_as_percent_of_the_mean_size": 19.7, "mean_absolute_difference_in_changes_between_members_as_percent_of_their_mean_size": 30.7}, "LDA against r²SCAN+rVV10": {"on_each_member's_sign": {"agree": 3, "disagree": 0}, "on_each_pair's_order": {"agree": 3, "disagree": 0}, "mean_difference": 2.11, "mean_absolute_difference_as_percent_of_the_mean_size": 23.5, "mean_absolute_difference_in_changes_between_members_as_percent_of_their_mean_size": 85.1}}}, {"quantity": "the wurtzite phase's thickness coupling kt², in %", "methods_and_checks": ["DFT, for one domain at 0 K, from structures that the learned potential PET-MAD proposed. Each functional has its own relaxations. Against measurements, the coupling of stress-free cells in r²SCAN+rVV10 had errors of −4 to +94% (7 values) in AlN and its alloys."], "members": [{"member": "n = 0 (Al32Sc16N48)", "r²SCAN+rVV10": 15.4, "r²SCAN": 14.1, "PBEsol": 17.4, "LDA": 19.5}, {"member": "n = 4 (Al28Sc16B4N48)", "r²SCAN+rVV10": 9.6, "r²SCAN": 9.8, "PBEsol": 11.5, "LDA": 10.5}, {"member": "n = 8 (Al24Sc16B8N48)", "r²SCAN+rVV10": 12.5, "r²SCAN": 11.1, "PBEsol": 14.6, "LDA": 16.7}], "agreement": {"margin": 0.15, "all methods": {"on_each_member's_sign": {"agree": 3, "disagree": 0}, "on_each_pair's_order": {"agree": 3, "disagree": 0}}, "r²SCAN against r²SCAN+rVV10": {"on_each_member's_sign": {"agree": 3, "disagree": 0}, "on_each_pair's_order": {"agree": 3, "disagree": 0}, "mean_difference": -0.833, "mean_absolute_difference_as_percent_of_the_mean_size": 7.7, "mean_absolute_difference_in_changes_between_members_as_percent_of_their_mean_size": 27.6}, "PBEsol against r²SCAN+rVV10": {"on_each_member's_sign": {"agree": 3, "disagree": 0}, "on_each_pair's_order": {"agree": 3, "disagree": 0}, "mean_difference": 2.0, "mean_absolute_difference_as_percent_of_the_mean_size": 16.0, "mean_absolute_difference_in_changes_between_members_as_percent_of_their_mean_size": 3.4}, "LDA against r²SCAN+rVV10": {"on_each_member's_sign": {"agree": 3, "disagree": 0}, "on_each_pair's_order": {"agree": 3, "disagree": 0}, "mean_difference": 3.07, "mean_absolute_difference_as_percent_of_the_mean_size": 24.5, "mean_absolute_difference_in_changes_between_members_as_percent_of_their_mean_size": 56.9}}}, {"quantity": "the wurtzite phase's C33, in GPa", "methods_and_checks": ["DFT, for one domain at 0 K, from structures that the learned potential PET-MAD proposed. Each functional has its own relaxations. Against measurements, the stiffness of stress-free cells in r²SCAN+rVV10 had errors of −16 to +14% (19 values) in AlN and its alloys."], "members": [{"member": "n = 0 (Al32Sc16N48)", "r²SCAN+rVV10": 236.0, "r²SCAN": 240.0, "PBEsol": 213.0, "LDA": 215.0}, {"member": "n = 4 (Al28Sc16B4N48)", "r²SCAN+rVV10": 211.0, "r²SCAN": 215.0, "PBEsol": 187.0, "LDA": 190.0}, {"member": "n = 8 (Al24Sc16B8N48)", "r²SCAN+rVV10": 227.0, "r²SCAN": 228.0, "PBEsol": 205.0, "LDA": 210.0}], "agreement": {"margin": 1.5, "all methods": {"on_each_member's_sign": {"agree": 3, "disagree": 0}, "on_each_pair's_order": {"agree": 3, "disagree": 0}}, "r²SCAN against r²SCAN+rVV10": {"on_each_member's_sign": {"agree": 3, "disagree": 0}, "on_each_pair's_order": {"agree": 3, "disagree": 0}, "mean_difference": 3.0, "mean_absolute_difference_as_percent_of_the_mean_size": 1.3, "mean_absolute_difference_in_changes_between_members_as_percent_of_their_mean_size": 12.0}, "PBEsol against r²SCAN+rVV10": {"on_each_member's_sign": {"agree": 3, "disagree": 0}, "on_each_pair's_order": {"agree": 3, "disagree": 0}, "mean_difference": -23.0, "mean_absolute_difference_as_percent_of_the_mean_size": 10.2, "mean_absolute_difference_in_changes_between_members_as_percent_of_their_mean_size": 8.0}, "LDA against r²SCAN+rVV10": {"on_each_member's_sign": {"agree": 3, "disagree": 0}, "on_each_pair's_order": {"agree": 3, "disagree": 0}, "mean_difference": -19.7, "mean_absolute_difference_as_percent_of_the_mean_size": 8.8, "mean_absolute_difference_in_changes_between_members_as_percent_of_their_mean_size": 16.0}}}]}